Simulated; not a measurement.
{"formula": "BaSrCoWO6", "space_group": "R3m", "property": "magnetic ground state among collinear orders", "method": {"name": "r²SCAN+U (U = 2.3 eV on Co and 3 eV on W)", "program": "dft", "known_error": "On oxides and halides with a U in our tests, it told rightly whether a magnet has a net moment or is an antiferromagnet in 158 of 184, missed measured ordered moments by 0.3 μB on average, and gave an order to 10 of 11 that really have none. Its competing phases and elements may have used any of our builds. Put on one zero, their energies agreed within 0.13 meV per atom in nine of ten, but about one magnetic run in fifty ended in another state."}, "notes": ["The moments are spins alone, and a site's is that within a sphere whose radius is about 0.4 of its atom's shortest bond.", "The values with spin–orbit coupling rest on a further run, with no atom moved and the spins started along c. All the others leave it out.", "In our tests on oxides, the gap in r²SCAN with a U missed measured ones by 0.5 eV on average, and was about as often too wide as too narrow.", "With a U, an order of the d orbitals can distort a crystal far more than it really does."], "caution": "Some of these results are doubtful; see the notes after them.", "values": {"magnetic_order": "antiferromagnetic", "kind_of_order_is_decided_in_this_method": true, "net_moment_μB_per_formula_unit": 0.0, "site_moments_μB": {"Co": [2.63, -2.63]}, "with_spin_orbit": {"sizes_of_spin_moments_μB": {"Co": 2.63}}, "without_it_on_the_same_k_points": {"sizes_of_spin_moments_μB": {"Co": 2.63}}, "list_of_orders": [{"order": "the ground state's order (spins opposed in half of the Co–Co pairs at 5.68 Å)", "energy_meV_per_magnetic_atom": -8.5}, {"order": "spins opposed in 2/3 of the Co–Co pairs at 5.68 Å", "energy_meV_per_magnetic_atom": 0.0}, {"order": "parallel spins", "energy_meV_per_magnetic_atom": 0}, {"order": "no moments", "energy_meV_per_magnetic_atom": 2308}]}, "structure": {"cell": {"a": 5.68, "c": 13.939}, "sites": [["Ba", "3a", 0, 0, 0], ["Sr", "3a", 0, 0, 0.4983], ["Co", "3a", 0, 0, 0.7494], ["W", "3a", 0, 0, 0.2495], ["O", "9b", 0.1591, 0.8409, 0.3295], ["O", "9b", 0.1741, 0.8259, 0.8365]], "relaxed_in": "r²SCAN+U (U = 2.3 eV on Co and 3 eV on W)", "starting_structure": "a calculated one from the Materials Project"}, "ground_state": {"method": "r²SCAN+U", "program": "dft", "energy_above_hull_meV_per_atom": 12}, "notes_on_the_results": {"notes": ["By their coarse meshes of k-points, the list's energies can be several meV off.", "The crystal's structure is within 0.1 Å of space group F-43m.", "The crystal's relaxation began in space group F-43m with 10 atoms in the primitive cell, and didn't keep that symmetry.", "Spins are opposed in half of the Co–Co pairs at 5.68 Å and in all at 8.04 Å. The spins form alternating (0 1 −1) layers, 4.6 Å apart. In the usual cubic axes of the undistorted crystal, they are (111) layers.", "This is the lowest state found from five collinear starts. The list's distances and energies, per Co, are from rougher runs with fewer k-points, on the structure relaxed from parallel spins. With the two compared states relaxed and with the full k-points, this state lies 8.6 meV per Co below parallel spins. In the list, the state at +2308 is a metal.", "The electrons with a U may settle in several states, and this is the lowest that a search found in this cell. The orbitals with a U have less symmetry than the starting structure, and the atoms were free to follow. A run that starts from free atoms' orbitals, with high parallel spins, ends instead in a metal. That lies 94 meV per atom above the lowest state that a search of the orbitals finds, with both on a starting guess that a learned potential had relaxed and DFT hadn't."]}}